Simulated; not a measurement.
{"formula": "LiTiF4", "space_group": "Cmmm", "property": "magnetic ordering temperature, exchange couplings and magnons", "method": {"name": "r²SCAN+U (U = 1.4 eV on Ti) fit to collinear orders' energies, with a classical Monte Carlo", "program": "The DFT code and UppASD 6.0.2", "known_error": "On oxides and fluorides with a U it was mostly too low, and came within a quarter of the measured ordering temperature for 7 of 9 in our first test but only 1 of 11 in a second, where it gave 0.1 to 2 times the measured one, and it was far too high for a ferromagnetic iodide."}, "notes": ["These values belong to the calculated collinear order, which may well not be the real one, and another order would have others.", "The couplings are from the energies of collinear orders, with the relaxed crystal held. 20 runs were made, in cells of up to 24 atoms. The k-meshes have 32 to 72 points.", "The magnons are from linear spin-wave theory without anisotropy.", "The Curie–Weiss temperature is much rougher than an ordering temperature, and can have the wrong sign where couplings compete.", "A coupling's neighbours are the number of such pairs that an atom of its first site has, on average.", "With the same couplings, quantum spins S would have mean-field and Curie–Weiss temperatures (S + 1)/S times as large as these classical ones.", "With a U the couplings and magnons may still be too strong. Classical spins order too low, which can hide that in the temperature.", "The remaining notes are on the crystal's structure and ground state.", "In our tests on five chlorides and bromides, the gap in r²SCAN with a U was up to 1.5 eV too narrow. We have tested no fluoride, whose gap may be several eV too narrow.", "r²SCAN+U can choose the wrong magnetic order, or give one to a crystal that really has none.", "A U can give moments to a compound with one d electron that really has none, as it does the metal SrVO₃, and VO₂, whose ions really pair."], "caution": "Some of these results are doubtful; see the notes after them.", "values": {"neel_temperature_K": null, "mean_field_temperature_K": 8.6, "curie_weiss_temperature_K": -8.9, "model_keeps_the_order": true, "magnon_bandwidth_meV": 4.4, "fastest_magnon_speed_km_per_s": 2.1, "slowest_magnon_speed_km_per_s": 0.31, "mean_spins_with_what_they_induce_μB": {"Ti": 1.0}, "chief_couplings": [{"pair": "Ti–Ti", "distance_Å": 3.16, "neighbours": 2, "spins": "opposed", "J_meV": -1.11}, {"pair": "Ti–Ti", "distance_Å": 4.6, "neighbours": 4, "spins": "opposed", "J_meV": -0.01}, {"pair": "Ti–Ti", "distance_Å": 5.58, "neighbours": 8, "spins": "parallel", "J_meV": 0.0}, {"pair": "Ti–Ti", "distance_Å": 6.31, "neighbours": 2, "spins": "parallel", "J_meV": -0.02}, {"pair": "Ti–Ti", "distance_Å": 6.45, "neighbours": 2, "spins": "parallel", "J_meV": 0.0}, {"pair": "Ti–Ti", "distance_Å": 6.55, "neighbours": 2, "spins": "parallel", "J_meV": 0.0}]}, "structure": {"cell": {"a": 6.452, "b": 6.55, "c": 3.157}, "sites": [["Li", "2a", 0, 0, 0], ["Ti", "2c", 0.5, 0, 0.5], ["F", "4h", 0.2064, 0, 0.5], ["F", "4i", 0, 0.3034, 0]], "relaxed_in": "r²SCAN+U (U = 1.4 eV on Ti)", "starting_structure": "a calculated one, made by putting other elements into a structure from the Materials Project or the Crystallography Open Database and relaxing it with the learned potential PET-OMat"}, "ground_state": {"method": "r²SCAN+U", "program": "dft", "energy_above_hull_meV_per_atom": 0, "magnetic_order": "antiferromagnetic", "kind_of_order_is_decided_in_this_method": false}, "notes_on_the_results": {"notes": ["They are fitted to E = −Σ J e·e over pairs of unit vectors, so a positive J favours parallel spins. There are 7 couplings, out to 7.2 Å, which take in those of longer bonds. Of the couplings, 1 is too small to tell from none, and taken as none. The fit misses the energies by 0.00 meV per spin, where those energies span 2.3 meV per spin.", "All of one atom's couplings add up to: Ti +2.23 meV. In such a sum each counts as positive where it favours this order. In the model, parallel spins lie 2.3 meV per spin above this order, with the structure held.", "In the model this order is stable against every small turn, so no spiral, canting or other order lies lower.", "In a classical Monte Carlo (UppASD) it orders at 1.9 K, against 8.6 K in mean field. Its couplings of over a twentieth of the strongest join the spins only into chains. The Monte Carlo's figure then rests on what little holds the order together, and on the shape of the sample that was simulated, so it isn't given as a value. Whether and where the real crystal orders would also depend on quantum fluctuations and on the anisotropy, which is left out."]}, "run_times": {"this_property": ["r²SCAN+U single point, 20 runs (spin-polarised): from 6 s (12 atoms, 4×4×4 k-mesh) to 28 s (24 atoms, 32 k-points) on 4 vCPUs, summing to 4.4 min.", "UppASD, classical Heisenberg Monte Carlo temperature scan with the model's ground state and spin waves (2 spins and 20 couplings per cell, supercells of some thousands of spins): 25 s on 16 vCPUs (AMD EPYC).", "Together these used 24 vCPU-minutes."]}}